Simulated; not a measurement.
{"step": "NiO(iPr-dad)* → Ni(iPr-dad)* + O*", "abbreviations": {"iPr-dad": "1,4-diisopropyl-1,4-diazabutadiene, C8H16N2"}, "face": "Ni(111)", "about": "Part of a network of reactions for the thermal atomic layer deposition of Ni on itself. The slab was cut from the crystal at rev-vdW-DF2's lattice (a = 3.497 Å), and is 6.1 Å thick, with its lowest 50% of atoms held. It's a magnet in rev-vdW-DF2, with up to 0.7 μB on an atom, and the learned potentials that proposed its structures take no spin. In rev-vdW-DF2's tests of this slab with Cl, CO and an adatom, a finer k-mesh than the energies' moved an energy of adsorption by up to 0.01 eV (0.8%), a wider cell (where the site was the same) by 0.007 eV (0.4%), and more held layers by 0.01 eV (0.6%), where the percentages are of those energies' mean size. r²SCAN+rVV10 makes the clean slab a stronger magnet than rev-vdW-DF2 does (0.81 μB an atom against 0.65), and can stand apart on it: counted from CH₄ and H₂, it puts a C atom 0.48 eV higher, against at most 0.13 on the pure metals without spin.", "method": "Plane-wave PAW DFT in our DFT code. rev-vdW-DF2 made the structures and vibrations, from starts that learned potentials proposed, and r²SCAN+rVV10, optB88-vdW and RPBE are single points on those structures. optB88-vdW is close kin to rev-vdW-DF2, so their agreement shows little, and RPBE has no dispersion, so it binds large fragments too weakly. A star marks what is adsorbed. Each fragment is alone in its cell on a clean face, where a film that grows is crowded and rough. Energies are electronic, with no zero-point energy unless they say so. The slab is Ni100, with its lowest 50 atoms held, in a cell of 1.32 nm² by 25 Å, with a dipole correction. Its k-mesh is 2×2 shifted for structures and 2×2 shifted for energies, which are extrapolated from a Gaussian smearing of 0.2 eV. Each energy had a search for lower electronic states. rev-vdW-DF2's also tested for a magnet, and the other methods have spin only where it found one. Wavenumbers are with the slab held still, so by the reduced mass the stretch of a bond to one of its atoms is too low, by up to about half where that atom is much the lighter. Reactants and products are each at their lowest found, and apart, from runs that aren't among those timed here. Atoms count as bonded within 1.22 times the sum of their covalent radii plus 0.1 Å, and hollows of different stacking aren't told apart.", "search": "The learned potential PET-MAD began 18 scans and 40 guesses with the bonds half made, and refined the lowest, which it also tried at 24 other places. Another learned potential climbed from 32 copies of the lowest tops. DFT tried 2 of the lowest paths, and a lower one may exist. Moves between sites and conformers are taken to be faster than the step. One calculator jumped between all these structures, which is the likely cause of any warning on its trajectory's energy.", "known_errors": ["Against 15 barriers of small molecules on Ru, Rh, Ir and NiAl, derived from measurements (three are those of functionals that match molecular beams, one of them RPBE), the mean absolute error was 0.41 eV (46% of the mean size) in rev-vdW-DF2, 0.50 (55%) in r²SCAN+rVV10, 0.35 (39%) in optB88-vdW and 0.16 (18%) in RPBE. On average rev-vdW-DF2 put the 7 from the gas 0.56 eV (77%) too low, the 5 splittings on the surface 0.29 eV (31%) too low and the 3 recombinations 0.28 eV (22%) too high. In rev-vdW-DF2, 29 differences between them of over 0.2 eV (0.87 on average) were 58% off, and 86% had the right sign. So rev-vdW-DF2 missed our pass mark (0.2 eV and 25%, with differences under 50% off and 85% right in sign). RPBE met it. Trends between faces are barely tested. No measured case had a halogen, a precursor or a large ligand, or was on Mo or a silicide.", "In all 26 whole reactions that were checked against tabulated enthalpies (of metal halides, carbonyls and RuO₄), all four methods put the way from the gaseous precursor to the film too far uphill, by a mean 1.6 to 1.9 eV a molecule (47% to 57% of the mean size). Their spread doesn't show this error, and how it's shared among the steps is unknown.", "A random 162 steps were searched again on PET-MAD alone, about three times as hard and from another seed. In rev-vdW-DF2 its top was over 0.1 eV lower (about 14% of a typical barrier) in 24, and that much higher in 11. Only 10 of the lower ones were converged saddles that lead to the products, and those were at most 0.5 eV lower.", "As a test of the program alone, VASP made r²SCAN+rVV10 single points on the same structures for 1099 steps of smaller fragments without spin. Its barriers differed from our DFT code's by a mean 0.004 eV (0.6% of their mean size), and by at most 0.03."], "outcome": "The top is a saddle that was converged on DFT's forces, with a negative curvature along its mode. DFT relaxations from its two sides gave the structures before and after it. Those could stop at 0.05 eV/Å, so either may be a shelf and no true minimum.", "top_above_the_reactants_eV": {"rev-vdW-DF2": 0.46, "r²SCAN+rVV10": 0.36, "optB88-vdW": 0.45, "RPBE": 0.29, "range": "0.17 eV, 44% of their mean size (0.10 eV without RPBE)"}, "reaction_energy_eV": {"rev-vdW-DF2": 0.28, "r²SCAN+rVV10": 0.41, "optB88-vdW": 0.28, "RPBE": 0.14, "range": "0.27 eV, 97% of their mean size (0.13 eV without RPBE)", "signs": "agree"}, "rates": {"about": "By transition-state theory, at kT/h over the highest in free energy of the top and the two sides, with no tunnelling, diffusion or count of equivalent paths. Where two fragments meet, a constant is per site, and is to be multiplied by both coverages. The adsorbate's atoms vibrate harmonically on a rigid slab, with imaginary modes and those under 50 cm⁻¹ raised to that, which understates the entropy of what is loosely bound.", "°C": [200, 300, 400], "forward": {"rev-vdW-DF2_zero_point_change_to_the_top_eV": -0.02, "rev-vdW-DF2_prefactor_over_the_top_at_300_°C_per_s": "5.5e+12", "log10_rate_constant_per_s": {"rev-vdW-DF2": [8.0, 8.9, 9.5], "r²SCAN+rVV10": [8.8, 9.6, 10.2], "optB88-vdW": [8.1, 8.9, 9.5], "RPBE": [9.8, 10.3, 10.7], "range": [1.8, 1.4, 1.2], "range_without_RPBE": [0.8, 0.7, 0.7]}}, "backward": {"rev-vdW-DF2_zero_point_change_to_the_top_eV": -0.01, "rev-vdW-DF2_prefactor_over_the_top_at_300_°C_per_s": "4.2e+12", "log10_rate_constant_per_s": {"rev-vdW-DF2": [10.7, 11.1, 11.3], "r²SCAN+rVV10": [13.0, 13.1, 13.1], "optB88-vdW": [10.9, 11.2, 11.5], "RPBE": [11.0, 11.3, 11.6], "range": [2.3, 2.0, 1.8], "range_without_RPBE": [2.3, 2.0, 1.8]}}}, "in_rev-vdW-DF2": {"apart": {"NiO(iPr-dad)*": "Ni to 3 Ni; N to 1 Ni; C to 1 Ni; O to 3 Ni", "Ni(iPr-dad)*": "Ni to 4 Ni; N to 1 Ni; C to 1 Ni", "O*": "O to 3 Ni"}, "along_the_path": {"before": {"eV_against_the_top_on_the_structures_mesh": -0.07, "parting_Ni1–O28_Å": 1.97, "bonded": "Ni to 3 Ni; C to 1 Ni; N to 1 Ni; O to 3 Ni"}, "top": {"eV_against_the_top_on_the_structures_mesh": 0.0, "parting_Ni1–O28_Å": 2.42, "bonded": "Ni to 3 Ni; C to 1 Ni; N to 1 Ni; O to 3 Ni"}, "after": {"eV_against_the_top_on_the_structures_mesh": -0.06, "parting_Ni1–O28_Å": 2.96, "bonded": "Ni to 3 Ni; C to 1 Ni; N to 1 Ni; O to 3 Ni"}}, "at_the_top": {"bonds_to_the_slab_Å": {"Ni1–Ni(s)": [2.34, 2.4, 2.62], "C15–Ni(s)": [2.04], "N17–Ni(s)": [1.92], "O28–Ni(s)": [1.85, 1.88, 1.9]}, "own_bonds_Å": {"C2–C6": 1.52, "C6–C8": 1.52, "Ni1–N12": 1.9, "C6–N12": 1.46, "N12–C13": 1.32, "C13–C15": 1.45, "Ni1–N17": 1.97, "C15–N17": 1.43, "N17–C18": 1.5, "C18–C20": 1.53, "C18–C24": 1.52}, "bader_charge_e": -0.8, "bader_charges_e": {"Ni1": 0.59, "C2": 0.02, "C6": 0.34, "C8": 0.02, "N12": -1.1, "C13": 0.52, "C15": 0.21, "N17": -0.95, "C18": 0.31, "C20": 0.02, "C24": 0.0, "O28": -0.92}, "work_function_eV": {"clean": 5.34, "with_it": 4.23}, "d_band_centre_of_the_bonded_atoms_when_clean_eV": -1.46, "moment_of_the_cell_μB": {"clean": 64.57, "with_it": 64.45}, "largest_move_of_a_slab_atom_Å": 0.19, "wavenumbers_cm-1": "23 56 68 75 78 80 103 119 161 183 192 217 229 248 252 266 274 286 303 326 337 357 390 393 448 467 483 521 568 606 683 763 805 838 851 889 897 910 921 934 961 997 1064 1088 1099 1112 1126 1141 1157 1238 1252 1276 1294 1319 1326 1341 1347 1359 1365 1415 1422 1427 1428 1439 1439 1440 1453 1469 2526 2876 2900 2920 2927 2938 2971 2983 2993 3003 3004 3008 3012 3013 3018 3049", "structure_Å": "Ni1 0.00 0.00 1.93; C2 1.67 -2.20 3.70; H3 1.45 -1.77 4.70; H4 2.11 -1.41 3.07; H5 2.42 -3.00 3.81; C6 0.41 -2.75 3.06; H7 0.71 -3.18 2.06; C8 -0.23 -3.87 3.87; H9 -0.65 -3.50 4.81; H10 0.54 -4.62 4.10; H11 -1.02 -4.39 3.30; N12 -0.50 -1.64 2.75; C13 -1.79 -1.84 2.57; H14 -2.28 -2.79 2.80; C15 -2.61 -0.72 2.13; H16 -3.63 -0.68 2.54; N17 -1.89 0.51 2.02; C18 -2.26 1.63 2.96; H19 -1.95 2.55 2.44; C20 -1.44 1.49 4.24; H21 -0.36 1.54 4.03; H22 -1.68 2.32 4.93; H23 -1.66 0.54 4.75; C24 -3.76 1.72 3.26; H25 -4.10 0.91 3.93; H26 -4.36 1.69 2.34; H27 -3.96 2.68 3.76; O28 0.80 2.18 1.23; Ni(s) -0.34 -1.30 -0.06; Ni(s) -1.71 0.86 0.15; Ni(s) 0.91 0.85 -0.05; Ni(s) -2.87 -1.28 0.19; Ni(s) -0.41 3.03 0.08; Ni(s) 2.10 3.02 0.13"}}, "notes": ["Whatever has over nine atoms other than H is in a wider cell than the rest. Each energy is taken against its own cell's clean slab.", "In r²SCAN+rVV10 the top lies below the reactants or the products, so the barrier is only the rise to the higher of those."], "doubts": ["Some of these results are doubtful; see the notes after them."], "notes_on_the_results": {"doubts": ["NiO(iPr-dad)* changes the cell's moment by -1.4 μB in rev-vdW-DF2, but by +0.8 in r²SCAN+rVV10, so their magnetic states may differ.", "On a rigid slab the saddle has no imaginary mode, so its lowest one is left out of the rates."]}, "run_times": ["a search for a fragment's poses with the learned potential PET-MAD (128 atoms): 999 s on 16 vCPUs (Intel Xeon).", "a search for a step's saddles with the learned potential PET-MAD (128 atoms): 1,815 s on 16 vCPUs (AMD EPYC).", "rev-vdW-DF2 search for a saddle and its ends in our DFT code, with the learned potential PET-MAD choosing the steps, 2 runs (128 atoms): 917 to 2,340 s each on 16 vCPUs (AMD EPYC, Intel Xeon).", "rev-vdW-DF2 relaxation of a slab in our DFT code (100 atoms): 535 s on 16 vCPUs (Intel Xeon).", "rev-vdW-DF2 single point on a slab in our DFT code, with a search for lower electronic states, 3 runs (100 to 128 atoms): 339 to 643 s each on 16 vCPUs (AMD EPYC, Intel Xeon).", "r²SCAN+rVV10 single point on a slab in our DFT code, with a search for lower electronic states, 2 runs (100 to 128 atoms): 732 to 2,785 s each on 16 vCPUs (Intel Xeon).", "optB88-vdW single point on a slab in our DFT code, with a search for lower electronic states, 2 runs (100 to 128 atoms): 526 to 1,065 s each on 16 vCPUs (Intel Xeon).", "RPBE single point on a slab in our DFT code, with a search for lower electronic states, 2 runs (100 to 128 atoms): 252 to 389 s each on 16 vCPUs (AMD EPYC, Intel Xeon).", "searches for saddles and their ends with a learned potential, and not DFT (128 atoms): 27 s on one shared H100.", "rev-vdW-DF2 force constants of an adsorbate by finite differences in our DFT code, 5 runs (128 atoms): 1,820 to 4,349 s each on 16 vCPUs (AMD EPYC, Intel Xeon)."]}